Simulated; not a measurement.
{"formula": "KBa3US6", "space_group": "R-3c", "property": "electric field gradients and quadrupole couplings", "method": {"name": "r²SCAN+rVV10", "program": "dft", "known_error": "In our tests on 74 crystals, none a known magnet or with a U, 83 quadrupole couplings lay typically 10% from the measured ones, but small ones can be far off, and in four salts with nearly degenerate d orbitals Fe's Mössbauer splittings were mostly 1.6 to 3 times too large."}, "notes": ["The gradients are for atoms at rest. Vzz is the tensor's principal value of largest size. A coupling is the size of eQVzz/h, for the isotope's tabulated quadrupole moment Q (Stone, IAEA, INDC(NDS)-0833, 2021).", "Spin–orbit coupling is left out, which can move the gradients at and beside U. In our tests it moved some heavy elements' by next to nothing, and Bi's in Bi₂Se₃ by over half.", "The gradients are those of the magnetic state, whose order, uneven filling of the orbitals or slight distortion can give a site a gradient or an asymmetry that the structure's symmetry forbids. Where it makes a site's atoms differ, the largest is given. An NQR line leaves out the hyperfine field of that order, which would split it.", "The remaining notes are on the crystal's structure and ground state.", "A partly filled 5f shell has several states in r²SCAN, and a calculation can end in one that is up to 0.1 eV per atom above the lowest, with another gap and another ranking of the magnetic orders.", "The ground state's moments on uranium are the spins alone, without the orbital moments that spin–orbit coupling brings. The real moments on uranium, and their order, may be quite different, or they may vanish.", "r²SCAN puts the filled 5f levels of uranium too high and the empty ones too low, so the real gap may be much wider than r²SCAN's.", "With spin–orbit coupling a gap in r²SCAN+rVV10 is usually too narrow, so it needn't be nearer the real one than the gap without.", "r²SCAN+rVV10 can choose the wrong magnetic order, or give one to a crystal that really has none."], "structure": {"cell": {"a": 12.101, "c": 15.059}, "sites": [["K", "6a", 0, 0, 0.25], ["Ba", "18e", 0.368, 0, 0.25], ["U", "6b", 0, 0, 0], ["S", "36f", 0.0269, 0.1901, 0.4003]], "relaxed_in": "r²SCAN+rVV10", "starting_structure": "a guess, made by putting other elements into another crystal's structure, and relaxing or resizing it with learned potentials"}, "values": {"sites": {"K": {"Vzz_1e21_V_per_m2": -2.86, "asymmetry": 0.0, "Vzz_axis": "along c", "isotope": "39K", "quadrupole_coupling_size_MHz": 4.16, "highest_NQR_line_MHz": 2.08}, "Ba": {"Vzz_1e21_V_per_m2": -7.77, "asymmetry": 0.15, "isotope": "137Ba", "quadrupole_coupling_size_MHz": 44.3, "highest_NQR_line_MHz": 22.2}, "U": {"Vzz_1e21_V_per_m2": null}, "S": {"Vzz_1e21_V_per_m2": 0.99, "asymmetry": 0.68, "isotope": "33S", "quadrupole_coupling_size_MHz": 1.66, "highest_NQR_line_MHz": 0.891}}}, "ground_state": {"method": "r²SCAN+rVV10", "program": "dft", "energy_above_hull_meV_per_atom": 0, "magnetic_order": "antiferromagnetic"}, "notes_on_the_results": {"notes": ["In 10²¹ V/m², Vzz comes out as +2.46 (asymmetry 0.00) at U. That isn't given as a value, since the f shell may be partly filled, and this calculation can't be relied on for which of its orbitals are filled.", "The remaining notes are on the crystal's structure and ground state.", "The spins lie 7.4 Å or more apart and hardly couple, so they would be paramagnetic at all but the lowest temperatures."]}, "run_times": {"this_property": ["r²SCAN+rVV10 single point with electric field gradients (22 atoms, 54 k-points, spin-polarised): 81 s on 16 vCPUs (Intel Xeon)."]}}